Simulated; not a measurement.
{"formula": "YNiAl4Ge2", "space_group": "R-3m", "property": "surface energy and work function", "of": {"face": "(1 0 -1 1)", "terminations": ["Y, with Al at 0.66 Å beneath it as cut", "Al, with Ge at 0.31 Å beneath it as cut"]}, "method": {"name": "r²SCAN on a slab", "program": "dft", "known_error": "In our r²SCAN tests, work functions were 0.2 eV too low on average and up to 0.7 (37 faces of 16 crystals), and five elements' mean surface energies within 21% of measurement; compounds' are untested."}, "notes": ["The slab has no spin, so any moment that Ni would take up at the face is left out.", "The surface stress is rough: in our test on one face of a metal, it went from 0.8 to 1.9 N/m with the mesh and the thickness.", "The cut breaks 9.5 Al–Al (2.72 to 2.89 Å), 7.1 Y–Ge (2.93 Å), 4.7 Al–Ge (2.56 Å) and 4.7 Ni–Al (2.45 Å) bonds per nm², for the two new faces together.", "The slab's two sides differ, so its energy and stress are their means, and any pair of numbers is in the order of the terminations.", "The slab is bare and stoichiometric. A learned potential (PET-OMat) chose its cut and starting positions, from which r²SCAN relaxed it, with its middle held. A reconstruction may have been missed, and no other thickness was tried."], "values": {"mean_surface_energy_J_per_m2": 1.45, "work_function_eV": [3.36, 4.82], "mean_tensile_surface_stress_averaged_over_directions_N_per_m": 1.0, "outer_atoms_move_out_from_slab_middle_A": [{"Y": -0.22}, {"Al": -0.22}]}, "structure": {"cell": {"a": 4.07, "c": 30.852}, "sites": [["Y", "3a", 0, 0, 0], ["Ni", "3b", 0, 0, 0.5], ["Al", "6c", 0, 0, 0.189], ["Al", "6c", 0, 0, 0.423], ["Ge", "6c", 0, 0, 0.2764]], "relaxed_in": "r²SCAN", "starting_structure": "a calculated one from the Open Quantum Materials Database", "slab": {"atoms": 24, "thickness_A": 10.5, "surface_cell": {"a": 4.07, "b": 10.55, "gamma": 101.1}}}, "ground_state": {"method": "r²SCAN", "program": "dft", "energy_above_hull_meV_per_atom": 0, "magnetic_order": "none"}, "notes_on_the_results": {"notes": ["Another cut of this face gives 1.42 J/m²."]}, "run_times": {"this_property": ["The learned potential PET-OMat, first guess at the structure, which DFT may not use (8 atoms): 10 s on 4 vCPUs (AMD EPYC).", "The learned potential PET-OMat, screening and relaxations of candidate slabs, 3 runs (at most 112 atoms): from 18 s (1 face) to 3.7 min (13 faces) on 16 vCPUs, summing to 5.3 min.", "r²SCAN relaxation in a fixed cell, 5 runs (cell with vacuum): from 16 s (16 atoms, 81 k-points, 5 steps) to 66 s (24 atoms, 36 k-points, 6 steps) on 16 vCPUs (AMD EPYC), summing to 3.8 min.", "r²SCAN single point, 10 runs: from 12 s (16 atoms, 196 k-points, cell with vacuum) to 65 s (32 atoms, 112 k-points, cell with vacuum) on 16 vCPUs (AMD EPYC), summing to 6.7 min.", "Together these used 4.2 vCPU-hours.", "These runs were for 5 cuts of its faces together."]}}